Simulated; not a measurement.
{"formula": "BaAl5", "space_group": "P6/mmm", "property": "Bader charges", "method": {"name": "r²SCAN, with Bader's analysis of the density", "program": "our DFT code", "known_error": "In our tests on over 100 crystals, our DFT code's and VASP's mean charges of an element differed by 0.01 e in the median, and by about 0.3 e at most, in perchlorates, where our DFT code's match a calculation with all the electrons."}, "notes": ["Sites are numbered by element in the order of the structure's list, and are given only where an element's atoms differ by 0.05 e or more.", "A Bader charge is not an oxidation state: in a salt it's usually smaller, and in an alloy it also counts how the atoms share the space.", "Our own script averages the atoms' charges, and gives any maximum of the density on a bond between two like atoms of a non-metal or metalloid to those atoms.", "Electrons between the atoms, as in an electride, count as an atom's unless the density has a maximum there."], "values": {"mean_charges_e": {"Ba": 1.09, "Al": -0.22}, "charges_of_unlike_sites_e": {"Al1": -0.34, "Al2": -0.13}, "mean_basin_volumes_Å3": {"Ba": 26.4, "Al": 20.8}}, "structure": {"cell": {"a": 5.914, "c": 4.313}, "sites": [["Ba", "1a", 0, 0, 0], ["Al", "2c", "1/3", "2/3", 0], ["Al", "3g", 0.5, 0, 0.5]], "relaxed_in": "r²SCAN", "starting_structure": "a calculated one from the Open Quantum Materials Database"}, "ground_state": {"method": "r²SCAN", "program": "our DFT code", "energy_above_hull_meV_per_atom": 76, "magnetic_order": "none"}, "run_times": {"this_property": ["Our DFT code, r²SCAN single point with Bader charges (6 atoms, 972 k-points): 13 s on 4 vCPUs (AMD EPYC)."]}}